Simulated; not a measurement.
{"series": "A radical breaks one of a surface atom's bonds (the etchant: H; the surface: Si₀.₅Ge₀.₅(100)-(2×1), with one Cl on each dimer atom; the site: 1; the atom's end groups at first: Cl; the atom that the radical attacks: the reacting one; the kind of bond: one to the solid; the earlier steps' gas: Cl₂)", "what_changes": "the number of earlier steps on that atom, and where an atom has unlike bonds the one that breaks", "about": "These values are gathered from the members' own records, and the series may have further members that aren't given here. A pair of members is compared in the methods that have both. The methods disagree on it if two put it in opposite orders, each by more than any stated margin, and it's otherwise too close to tell if one is within that margin. Signs are counted likewise. A percentage is null where the mean size is within the margin. Agreement between methods doesn't show that they're right.", "quantities": [{"quantity": "the adsorption energy, in eV", "methods_and_checks": [{"for": ["0, (*Ge)(*GeCl)(*Si)SiCl, bond to *Ge (a back bond)"], "about": "Plane-wave PAW DFT on slabs in the DFT code, with no zero-point terms. A learned potential proposed the structures, r²SCAN+rVV10 converged them, and any other method is a single point on those. For five abstractions of H from silanes and germane by H or Br atoms in the gas, whose measured activation energies are 0.03 to 0.22 eV, r²SCAN+rVV10 and HSE06-D3(BJ) gave no barrier, and CCSD(T) on r²SCAN+rVV10's paths was 67% too low, so all missed our mark. The highest step of one atom's removal didn't predict the measured activation energies of eight whole etches of Si and SiO₂, and missed our mark. Three of those, all by halogens or their atoms, had a stage for which no path to a stable product was found, and the other five were off by 0.8 eV on average (about 80%). RPBE has no dispersion term, so can put a state that dispersion binds, as it does a large adsorbed molecule, far too high. The methods' agreement is therefore also counted without it."}, {"for": ["2, (*Si)SiCl₃, bond to *Si (a back bond)"], "about": "Plane-wave PAW DFT on slabs in the DFT code, with no zero-point terms. A learned potential proposed the structures, r²SCAN+rVV10 converged them, and any other method is a single point on those. For five abstractions of H from silanes and germane by H or Br atoms in the gas, whose measured activation energies are 0.03 to 0.22 eV, r²SCAN+rVV10 and HSE06-D3(BJ) gave no barrier, and CCSD(T) on r²SCAN+rVV10's paths was 67% too low, so all missed our mark. The highest step of one atom's removal didn't predict the measured activation energies of eight whole etches of Si and SiO₂, and missed our mark. Three of those, all by halogens or their atoms, had a stage for which no path to a stable product was found, and the other five were off by 0.8 eV on average (about 80%). RPBE has no dispersion term, so can put a state that dispersion binds, as it does a large adsorbed molecule, far too high. The methods' agreement is therefore also counted without it. A value “on a cluster” is a hybrid's on the slab, corrected to the named method on a cluster that is cut from it, and so isn't independent of that hybrid's."}], "members": [{"member": "0, (*Ge)(*GeCl)(*Si)SiCl, bond to *Ge (a back bond)", "note": "Its own record lists a doubt. A search for the etchant's first reaction there has a record of its own.", "r²SCAN+rVV10": -0.07, "HSE06-D3(BJ)": -0.02, "rev-vdW-DF2": -0.07, "RPBE": 0.1}, {"member": "2, (*Si)SiCl₃, bond to *Si (a back bond)", "note": "Its own record lists a doubt. Earlier steps left its group in a pit, and the value includes the relief of any strain there. Its layer is crowded, and the value includes that strain or its relief.", "r²SCAN+rVV10": -0.07, "HSE06-D3(BJ)": -0.02, "rev-vdW-DF2": -0.07, "RPBE": 0.07, "ωB97M-V on a cluster": 0.01}], "agreement": {"margin": 0.03, "all methods but RPBE and ωB97M-V on a cluster": {"on_each_member's_sign": {"agree": 0, "disagree": 0, "too_close_to_tell": 2}, "on_each_pair's_order": {"agree": 0, "disagree": 0, "too_close_to_tell": 1}}, "all methods": {"on_each_member's_sign": {"agree": 0, "disagree": 2}, "on_each_pair's_order": {"agree": 0, "disagree": 0, "too_close_to_tell": 1}}, "HSE06-D3(BJ) against r²SCAN+rVV10": {"on_each_member's_sign": {"agree": 0, "disagree": 0, "too_close_to_tell": 2}, "on_each_pair's_order": {"agree": 0, "disagree": 0, "too_close_to_tell": 1}, "mean_difference": 0.05, "mean_absolute_difference_as_percent_of_the_mean_size": 71.4, "mean_absolute_difference_in_changes_between_members_as_percent_of_their_mean_size": null}, "rev-vdW-DF2 against r²SCAN+rVV10": {"on_each_member's_sign": {"agree": 2, "disagree": 0}, "on_each_pair's_order": {"agree": 0, "disagree": 0, "too_close_to_tell": 1}, "mean_difference": 0.0, "mean_absolute_difference_as_percent_of_the_mean_size": 0.0, "mean_absolute_difference_in_changes_between_members_as_percent_of_their_mean_size": null}, "RPBE against r²SCAN+rVV10": {"on_each_member's_sign": {"agree": 0, "disagree": 2}, "on_each_pair's_order": {"agree": 0, "disagree": 0, "too_close_to_tell": 1}, "mean_difference": 0.155, "mean_absolute_difference_as_percent_of_the_mean_size": 221.4, "mean_absolute_difference_in_changes_between_members_as_percent_of_their_mean_size": null}}}, {"quantity": "the reaction energy, in eV", "methods_and_checks": [{"for": ["0, (*Ge)(*GeCl)(*Si)SiCl, bond to *Ge (a back bond)", "1, (*Ge)(*Si)SiCl₂, bond to *Si (a back bond)"], "about": "Plane-wave PAW DFT on slabs in the DFT code, with no zero-point terms. A learned potential proposed the structures, r²SCAN+rVV10 converged them, and any other method is a single point on those. For five abstractions of H from silanes and germane by H or Br atoms in the gas, whose measured activation energies are 0.03 to 0.22 eV, r²SCAN+rVV10 and HSE06-D3(BJ) gave no barrier, and CCSD(T) on r²SCAN+rVV10's paths was 67% too low, so all missed our mark. The highest step of one atom's removal didn't predict the measured activation energies of eight whole etches of Si and SiO₂, and missed our mark. Three of those, all by halogens or their atoms, had a stage for which no path to a stable product was found, and the other five were off by 0.8 eV on average (about 80%). RPBE has no dispersion term, so can put a state that dispersion binds, as it does a large adsorbed molecule, far too high. The methods' agreement is therefore also counted without it."}, {"for": ["0, (*Ge)(*GeCl)(*Si)SiCl, bond to *GeCl (a dimer bond)", "2, (*Si)SiCl₃, bond to *Si (a back bond)"], "about": "Plane-wave PAW DFT on slabs in the DFT code, with no zero-point terms. A learned potential proposed the structures, r²SCAN+rVV10 converged them, and any other method is a single point on those. For five abstractions of H from silanes and germane by H or Br atoms in the gas, whose measured activation energies are 0.03 to 0.22 eV, r²SCAN+rVV10 and HSE06-D3(BJ) gave no barrier, and CCSD(T) on r²SCAN+rVV10's paths was 67% too low, so all missed our mark. The highest step of one atom's removal didn't predict the measured activation energies of eight whole etches of Si and SiO₂, and missed our mark. Three of those, all by halogens or their atoms, had a stage for which no path to a stable product was found, and the other five were off by 0.8 eV on average (about 80%). RPBE has no dispersion term, so can put a state that dispersion binds, as it does a large adsorbed molecule, far too high. The methods' agreement is therefore also counted without it. A value “on a cluster” is a hybrid's on the slab, corrected to the named method on a cluster that is cut from it, and so isn't independent of that hybrid's."}], "members": [{"member": "0, (*Ge)(*GeCl)(*Si)SiCl, bond to *Ge (a back bond)", "note": "Its own record lists a doubt. A search for the etchant's first reaction there has a record of its own. It's to the lowest product found. The first search's product gives -0.73 eV in r²SCAN+rVV10.", "r²SCAN+rVV10": -1.09, "HSE06-D3(BJ)": -0.98, "rev-vdW-DF2": -1.24, "RPBE": -0.86}, {"member": "0, (*Ge)(*GeCl)(*Si)SiCl, bond to *GeCl (a dimer bond)", "note": "Its own record lists a doubt. It's to the lowest product found. The path's own is -1.37 eV in r²SCAN+rVV10.", "r²SCAN+rVV10": -1.52, "HSE06-D3(BJ)": -1.44, "rev-vdW-DF2": -1.63, "RPBE": -1.27, "ωB97M-V on a cluster": -1.57}, {"member": "1, (*Ge)(*Si)SiCl₂, bond to *Si (a back bond)", "note": "Its own record lists a doubt. Its layer is crowded, and the value includes that strain or its relief. It's to the lowest product found.", "r²SCAN+rVV10": -2.15, "HSE06-D3(BJ)": -2.06, "rev-vdW-DF2": -2.05, "RPBE": -1.86}, {"member": "2, (*Si)SiCl₃, bond to *Si (a back bond)", "note": "Its own record lists a doubt. Earlier steps left its group in a pit, and the value includes the relief of any strain there. Its layer is crowded, and the value includes that strain or its relief.", "r²SCAN+rVV10": -3.49, "HSE06-D3(BJ)": -3.25, "rev-vdW-DF2": -3.44, "RPBE": -5.15}], "agreement": {"margin": 0.03, "all methods but RPBE and ωB97M-V on a cluster": {"on_each_member's_sign": {"agree": 4, "disagree": 0}, "on_each_pair's_order": {"agree": 6, "disagree": 0}}, "all methods": {"on_each_member's_sign": {"agree": 4, "disagree": 0}, "on_each_pair's_order": {"agree": 6, "disagree": 0}}, "HSE06-D3(BJ) against r²SCAN+rVV10": {"on_each_member's_sign": {"agree": 4, "disagree": 0}, "on_each_pair's_order": {"agree": 6, "disagree": 0}, "mean_difference": 0.13, "mean_absolute_difference_as_percent_of_the_mean_size": 6.3, "mean_absolute_difference_in_changes_between_members_as_percent_of_their_mean_size": 6.4}, "rev-vdW-DF2 against r²SCAN+rVV10": {"on_each_member's_sign": {"agree": 4, "disagree": 0}, "on_each_pair's_order": {"agree": 6, "disagree": 0}, "mean_difference": -0.0275, "mean_absolute_difference_as_percent_of_the_mean_size": 5.0, "mean_absolute_difference_in_changes_between_members_as_percent_of_their_mean_size": 11.6}, "RPBE against r²SCAN+rVV10": {"on_each_member's_sign": {"agree": 4, "disagree": 0}, "on_each_pair's_order": {"agree": 6, "disagree": 0}, "mean_difference": -0.223, "mean_absolute_difference_as_percent_of_the_mean_size": 29.5, "mean_absolute_difference_in_changes_between_members_as_percent_of_their_mean_size": 75.0}}}]}